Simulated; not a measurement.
{"formula": "Na2NHSO3", "space_group": "Pccn", "property": "Bader charges", "method": {"name": "r²SCAN, with Bader's analysis of the density", "program": "our DFT code", "known_error": "In our tests on over 100 crystals, our DFT code's and VASP's mean charges of an element differed by 0.01 e in the median, and by about 0.3 e at most, in perchlorates, where our DFT code's match a calculation with all the electrons."}, "notes": ["A Bader charge is not an oxidation state: in a salt it's usually smaller, and in an alloy it also counts how the atoms share the space.", "Our own script averages the atoms' charges, and gives any maximum of the density on a bond between two like atoms of a non-metal or metalloid to those atoms.", "The remaining notes are on the crystal's structure and ground state.", "The gap in r²SCAN is typically 20 to 30% too narrow, by our tests."], "structure": {"cell": {"a": 8.1, "b": 16.697, "c": 5.8}, "sites": [["Na", "8e", 0.1088, 0.1686, 0.1347], ["Na", "8e", 0.1912, 0.5287, 0.3426], ["N", "8e", 0.0956, 0.6294, 0.0636], ["H", "8e", 0.18, 0.6713, 0.0144], ["S", "8e", 0.0317, 0.1184, 0.6376], ["O", "8e", 0.0372, 0.5723, 0.6636], ["O", "8e", 0.0943, 0.196, 0.7302], ["O", "8e", 0.1721, 0.073, 0.5385]], "relaxed_in": "r²SCAN", "starting_structure": "a calculated one from the Materials Project"}, "values": {"mean_charges_e": {"Na": 0.89, "N": -1.62, "H": 0.36, "S": 3.88, "O": -1.47}, "mean_basin_volumes_Å3": {"Na": 8.5, "N": 18.4, "H": 5.5, "S": 4.0, "O": 16.9}}, "ground_state": {"method": "r²SCAN", "program": "our DFT code", "energy_above_hull_meV_per_atom": 90, "magnetic_order": "none"}, "notes_on_the_results": {"notes": ["The basins leave out 3% of the cell, where the density is under 0.001 electrons per bohr³."]}, "run_times": {"this_property": ["Our DFT code, r²SCAN single point with Bader charges (64 atoms, 60 k-points): 31 s on 16 vCPUs (AMD EPYC)."]}}